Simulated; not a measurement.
{"material": "Pm-3m CoGa(110) on Pm-3m TiRu(100)", "family": "joints between two conductors", "design": {"substrate": "TiRu", "film": "CoGa", "fit": 1}, "method": "One abrupt interface between two stoichiometric slabs in vacuum, at 0 K, with the film strained to the substrate. Indices are on the axes of each space group's standard setting. Each crystal was relaxed beforehand in r²SCAN+rVV10 in VASP. The learned potential PET-MAD ranked its faces and endings, and with D3 chose the arrangement, and but for magnetic metals and some other magnets set the film's thinning and inner displacements and each slab's far face, which DFT holds as they are. r²SCAN+rVV10 in our DFT code (PAW, 480 eV, dipole correction) relaxed up to 6 Å on each side of the interface, and the same atoms of each slab alone, for up to three pairs of endings. The values are those of the pair with the highest work of separation less the cost of its two cuts, which is the potential's less what the bare slabs gain in DFT.", "check_against_measurements": {"summary": "The works were compared with published values for 30 pairs. The 6 pairs of solid elements, whose values rest on estimated surface energies, were 0.27 J/m² off (root mean square), but the 24 of a metal on a carbide, nitride or boride, mostly measured as liquid drops and then raised by 28% (the median by which the solid metals' calculated surface energies exceed their liquids' measured surface tensions), were 1.3 J/m² too high on average, and their differences hardly beat predicting none (1.15 against 1.26 J/m²). The work functions of 41 faces, nearly all of elements, were 0.31 eV off, and 0.11 eV too low on average. Works between other compounds, and the distance, are unchecked. About a fifth of the library was added after this comparison: most of its magnets, ordered alloys and semimetals, every crystal of over 24 atoms, and those with Pr, Nd or a noble gas.", "properties": {"work of separation": {"bar": "missed, with an error in a change of 1.18 J/m², against a bar of 0.45 and 1.44 for predicting no change", "least_change_taken_as_resolved": "1.45 J/m²"}, "contact potential": {"bar": "missed, with an error in a change of 0.41 eV, against a bar of 0.30 and 0.82 for predicting no change", "least_change_taken_as_resolved": "0.45 eV"}}}, "warnings": ["CoGa is taken to have no magnetic order, and so has no spin here, whether or not r²SCAN would give it a moment.", "Nothing tests how far the two crystals would react in time, or whether this interface could be grown. Other faces, endings or oxygen contents can give very different values."], "substrate": {"formula": "TiRu", "space_group": "Pm-3m", "lattice_lengths_A": [3.064, 3.064, 3.064], "face": "(100)", "cells_in_the_ending": 1, "outer_planes_before_relaxing": "Ti, Ru at 1.5 Å", "on_the_relaxed_bare_face": "each element's outermost atom lies at a depth of 0.0 Å for Ti and 1.4 Å for Ru", "bare_work_function_eV": 4.08}, "film": {"formula": "CoGa", "space_group": "Pm-3m", "lattice_lengths_A": [2.836, 2.836, 2.836], "face": "(110)", "cells_in_the_ending": 1, "outer_planes_before_relaxing": "CoGa, CoGa at 2.0 Å", "on_the_relaxed_bare_face": "each element's outermost atom lies at a depth of 0.0 Å for Ga and 0.3 Å for Co", "note": "The lattice lengths are the unstrained crystal's, and the bare levels the strained film's.", "bare_work_function_eV": 4.99}, "fit": "5 cells of CoGa(110) on 6 of TiRu(100), with [1-1-2] along [012], in 56.3 Å² and 108 atoms; the film is strained by +2.5% and −3.4% in the plane and +1.0% along its normal", "values": {"work_of_separation_J_per_m2": 3.75, "shortest_distance_across_A": 2.36, "contact_potential_eV": 0.91}, "standard_errors": {"work_of_separation_J_per_m2": 0.03, "contact_potential_eV": 0.09, "shortest_distance_across_A": 0.02}, "definitions": {"work_of_separation_J_per_m2": "The energy to part the interface into two relaxed slabs, with the film still strained.", "shortest_distance_across_A": "The shortest distance between an atom of the substrate and one of the film.", "contact_potential_eV": "The film's work function less the substrate's, on the bare faces that join.", "standard_errors": "Rough allowances for tied endings, a field in a slab, charge in r²SCAN's bands or a semimetal's gap on the k-mesh. They aren't statistical, and leave out the method's own error."}, "search": ["the learned potential PET-MAD, with D3's dispersion, relaxed 32 placings of 2 pairs of endings, and has a work of separation of 4.24 J/m² for this one", "TiRu ends, before relaxing and in one cell of its face, in Ti, Ru at 1.5 Å", "CoGa ends, before relaxing and in one cell of its face, in CoGa, CoGa at 2.0 Å"], "other_endings": ["in the same DFT with TiRu ending in Ru, Ti at 1.5 Å, which ranks 0.05 J/m² behind: contact potential +1.09 eV and work of separation 3.70 J/m², with a bare work function of 3.90 eV for TiRu and Ga–Ru nearest across (its joined cell's furthest atom, of Ga, moved 0.31 Å)", "another pair of endings ties with the first, in this ranking or in the potential's alone, so its values could have come first"], "bonding": "shortest distance across 2.36 Å (Co–Ti, the film's atom first); contacts within 1.17 times their covalent radii and 0.7 Å of both atoms' shortest: Co–Ti 14.2 per nm² at 2.36–2.64 Å, Ga–Ti 14.2 per nm² at 2.58–2.90 Å, Co–Ru 1.8 per nm² at 2.89 Å", "structure": {"cell_A": [[3.064, 6.127, 0.0], [-6.127, 6.127, 0.0], [0.0, 0.0, 38.4]], "symbols": "Ru Ti Ru Ti Ru Ti Ru Ti Ru Ti Ru Ti Ru Ti Ru Ti Ru Ti Ru Ti Ru Ti Ru Ti Ru Ti Ru Ti Ru Ti Ru Ti Ru Ti Ru Ti Ru Ti Ru Ti Ru Ti Ru Ti Ru Ti Ru Ti Co Ga Co Ga Co Ga Co Ga Co Ga Co Ga Co Ga Co Ga Co Ga Co Ga Co Ga Co Ga Co Ga Co Ga Co Ga Co Ga Co Ga Co Ga Co Ga Co Ga Co Ga Co Ga Co Ga Co Ga Co Ga Co Ga Co Ga Co Ga Co Ga Co Ga", "substrate_atoms": 48, "positions_from_the_learned_potential_A": [[-1.53, 4.59, 7.68], [-0.0, 9.19, 8.91], [-1.53, 4.59, 10.56], [-0.0, 9.19, 12.02], [-1.53, 4.59, 13.61], [-3.07, 3.07, 15.1], [-1.54, 4.59, 16.68], [-0.11, 9.27, 18.21], [-1.53, 7.66, 7.68], [-3.07, 6.12, 8.91], [-1.53, 7.66, 10.56], [-3.07, 6.13, 12.02], [-1.53, 7.66, 13.6], [-3.07, 6.13, 15.09], [-1.53, 7.66, 16.65], [-3.02, 6.24, 18.13], [-1.53, 10.72, 7.68], [-3.07, 9.19, 8.91], [-1.53, 10.72, 10.56], [-3.07, 9.19, 12.02], [-4.59, 4.6, 13.59], [-3.07, 9.19, 15.11], [-4.6, 4.62, 16.65], [-3.06, 9.17, 18.27], [-4.6, 7.66, 7.68], [3.06, 6.12, 8.91], [-4.6, 7.66, 10.56], [3.06, 6.13, 12.02], [-4.6, 7.66, 13.59], [-3.06, 12.25, 15.1], [-4.6, 7.66, 16.62], [3.03, 6.13, 18.27], [1.53, 4.59, 7.68], [-0.0, 3.06, 8.91], [1.53, 4.59, 10.56], [-0.0, 3.06, 12.02], [1.53, 4.59, 13.59], [0.0, 3.06, 15.09], [1.52, 4.57, 16.65], [-0.07, 2.94, 18.13], [1.53, 7.66, 7.68], [-0.0, 6.12, 8.91], [1.53, 7.66, 10.56], [-0.0, 6.13, 12.02], [1.53, 7.66, 13.6], [-0.0, 6.12, 15.1], [1.52, 7.65, 16.64], [0.09, 6.05, 18.21], [-4.89, 5.18, 30.44], [-2.13, 8.86, 30.72], [-0.91, 9.48, 28.5], [-3.05, 10.7, 28.53], [-4.89, 5.19, 26.5], [-2.14, 8.86, 26.53], [-0.9, 9.48, 24.5], [-3.06, 10.7, 24.53], [-4.89, 5.18, 22.56], [-2.14, 8.86, 22.48], [-0.93, 9.45, 20.43], [-3.05, 10.71, 20.51], [-0.6, 2.73, 30.44], [2.15, 6.41, 30.72], [0.31, 0.9, 28.5], [-1.83, 2.12, 28.53], [-0.6, 2.74, 26.5], [2.15, 6.41, 26.53], [0.31, 0.89, 24.53], [-1.84, 2.12, 24.5], [-0.61, 2.73, 22.54], [2.16, 6.43, 22.48], [0.33, 0.94, 20.45], [-1.78, 2.13, 20.34], [-2.44, 6.41, 30.44], [-2.75, 3.96, 30.72], [-1.52, 4.57, 28.5], [-3.67, 5.8, 28.53], [-2.44, 6.41, 26.5], [-2.75, 3.96, 26.53], [-1.52, 4.58, 24.48], [-3.66, 5.8, 24.52], [-2.44, 6.42, 22.55], [-2.71, 3.97, 22.4], [-1.53, 4.59, 19.61], [-3.7, 5.76, 20.56], [1.85, 3.96, 30.44], [-4.59, 7.64, 30.72], [-3.36, 8.25, 28.5], [0.62, 3.35, 28.53], [1.85, 3.96, 26.5], [-4.59, 7.64, 26.53], [-3.36, 8.26, 24.53], [0.61, 3.35, 24.52], [1.84, 3.97, 22.56], [-4.59, 7.64, 22.52], [-3.38, 8.23, 20.46], [0.65, 3.41, 20.55], [0.01, 7.64, 30.44], [-0.3, 5.19, 30.72], [0.93, 5.8, 28.5], [-1.22, 7.03, 28.53], [0.01, 7.64, 26.5], [-0.3, 5.19, 26.53], [0.92, 5.8, 24.5], [-1.2, 7.03, 24.5], [0.01, 7.64, 22.44], [-0.33, 5.19, 22.4], [0.94, 5.84, 20.42], [-1.28, 7.03, 20.34]], "relaxed_positions_A": [[-1.53, 4.59, 7.68], [-0.0, 9.19, 8.91], [-1.53, 4.59, 10.56], [-0.0, 9.19, 12.02], [-1.53, 4.59, 13.6], [-3.07, 3.07, 15.11], [-1.53, 4.59, 16.67], [-0.14, 9.28, 18.2], [-1.53, 7.66, 7.68], [-3.07, 6.12, 8.91], [-1.53, 7.66, 10.56], [-3.07, 6.13, 12.02], [-1.53, 7.66, 13.6], [-3.06, 6.13, 15.09], [-1.53, 7.67, 16.64], [-2.99, 6.24, 18.12], [-1.53, 10.72, 7.68], [-3.07, 9.19, 8.91], [-1.53, 10.72, 10.56], [-3.07, 9.19, 12.02], [-4.6, 4.59, 13.59], [-3.07, 9.19, 15.1], [-4.59, 4.62, 16.64], [-3.12, 9.15, 18.24], [-4.6, 7.66, 7.68], [3.06, 6.12, 8.91], [-4.6, 7.66, 10.56], [3.06, 6.13, 12.02], [-4.6, 7.66, 13.58], [-3.07, 12.25, 15.1], [-4.6, 7.66, 16.61], [3.11, 6.16, 18.24], [1.53, 4.59, 7.68], [-0.0, 3.06, 8.91], [1.53, 4.59, 10.56], [-0.0, 3.06, 12.02], [1.53, 4.6, 13.59], [-0.01, 3.06, 15.09], [1.53, 4.57, 16.64], [-0.07, 2.95, 18.12], [1.53, 7.66, 7.68], [-0.0, 6.12, 8.91], [1.53, 7.66, 10.56], [-0.0, 6.13, 12.02], [1.53, 7.66, 13.6], [0.0, 6.12, 15.11], [1.52, 7.65, 16.64], [0.13, 6.03, 18.2], [-4.89, 5.19, 30.47], [-2.13, 8.86, 30.74], [-0.91, 9.48, 28.53], [-3.06, 10.7, 28.56], [-4.89, 5.19, 26.53], [-2.14, 8.87, 26.55], [-0.9, 9.48, 24.51], [-3.06, 10.71, 24.54], [-4.89, 5.19, 22.56], [-2.14, 8.86, 22.47], [-0.94, 9.45, 20.42], [-3.05, 10.71, 20.51], [-0.6, 2.74, 30.47], [2.15, 6.41, 30.74], [0.31, 0.9, 28.53], [-1.83, 2.13, 28.56], [-0.6, 2.74, 26.53], [2.15, 6.42, 26.55], [0.31, 0.88, 24.55], [-1.84, 2.12, 24.51], [-0.61, 2.72, 22.57], [2.16, 6.43, 22.47], [0.36, 0.91, 20.44], [-1.77, 2.12, 20.31], [-2.44, 6.41, 30.47], [-2.75, 3.96, 30.74], [-1.52, 4.58, 28.53], [-3.67, 5.8, 28.56], [-2.44, 6.42, 26.53], [-2.75, 3.96, 26.55], [-1.52, 4.58, 24.5], [-3.66, 5.8, 24.53], [-2.44, 6.43, 22.57], [-2.7, 3.97, 22.39], [-1.53, 4.59, 19.56], [-3.66, 5.75, 20.56], [1.85, 3.96, 30.47], [-4.59, 7.64, 30.74], [-3.36, 8.25, 28.53], [0.62, 3.35, 28.56], [1.85, 3.96, 26.53], [-4.59, 7.64, 26.55], [-3.36, 8.27, 24.55], [0.61, 3.35, 24.53], [1.84, 3.97, 22.56], [-4.59, 7.64, 22.53], [-3.41, 8.25, 20.44], [0.61, 3.41, 20.57], [0.01, 7.64, 30.47], [-0.3, 5.19, 30.74], [0.93, 5.8, 28.53], [-1.22, 7.03, 28.56], [0.01, 7.64, 26.53], [-0.3, 5.19, 26.55], [0.92, 5.8, 24.51], [-1.2, 7.04, 24.51], [0.01, 7.64, 22.44], [-0.35, 5.19, 22.39], [0.95, 5.83, 20.41], [-1.29, 7.04, 20.32]], "largest_force_eV_per_A": 0.026}, "run_times": ["structure search with the learned potential PET-MAD and D3 (108 atoms): 173 s on 16 vCPUs (AMD EPYC).", "r²SCAN+rVV10 relaxation of a slab in our DFT code, 5 runs (48 to 108 atoms): 43 to 406 s each on 16 vCPUs (AMD EPYC).", "r²SCAN+rVV10 single point of a slab in our DFT code, 5 runs (48 to 108 atoms): 59 to 645 s each on 16 vCPUs (AMD EPYC, Intel Xeon)."]}